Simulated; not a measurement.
{"formula": "Ta3Ru4Ga", "space_group": "P4/mmm", "property": "optical response and colour of a metal", "method": {"name": "r²SCAN", "program": "dft", "known_error": "In our tests on 21 metals, its reflectance near 633 nm missed the measured one by 4 percentage points in the median, but by 19 to 28 in copper, TiN and AuAl₂, and in an earlier test by 38 in VN."}, "notes": ["The spectrum is that of independent particles, without local fields or spin–orbit coupling. The free electrons' damping isn't calculated, but taken as 0.1 eV. The transitions between bands are smeared by 0.1 eV, and their lifetimes, which would smooth peaks and dips, are left out.", "A reflectance is a flat surface's at normal incidence, and the colour is that of its mirror reflection in daylight. They and ε are means over polarisations. The film is free-standing and has that mean ε, and the sunlight is AM1.5G. The sphere is far smaller than the wavelength, and a value for a range is a mean over photon energy.", "The lowest plasmon is taken as the first energy at which ε₁ rises through zero with an ε₂ under 2, or under 5 if that zero is sharp. The strongest peak of energy loss can lie far higher. Over 8 eV ε₁ often grazes zero, so the plasmon can be many eV wide, and another zero could have counted. Its energy hasn't been tested against measurement."], "values": {"unscreened_plasma_energy_of_free_electrons_eV": 4.03, "least_unscreened_plasma_energy_over_polarisations_eV": 3.97, "polarisation_of_plasmon_and_onset": "none, as they are those of the mean ε", "lowest_plasmon_eV": 16.46, "interband_onset_eV": null, "reflectance_percent": {"450 nm": 54, "550 nm": 53, "633 nm": 52, "650 nm": 51}, "permittivity_at_633_nm": {"ε1": 16, "ε2": 24}, "interband_ε2": {"0.5 eV": 30, "0.75 eV": 24, "1 eV": 18, "1.25 eV": 17, "1.5 eV": 25, "2 eV": 24, "3 eV": 28, "5 eV": 15}, "colour_CIELAB": {"L*": 78, "a*": 0, "b*": -2, "C*": 2}, "sunlight_absorbed_by_an_opaque_piece_percent": 46, "daylight_through_a_10_nm_film_percent": 17, "width_of_hyperbolic_range_eV": 0.0, "absorption_of_a_small_sphere_in_water_um2_per_um3": {"400 to 700 nm": 7.2, "700 to 1350 nm": 3.8}, "mean_interband_ε2_from_800_to_2500_nm": 22}, "structure": {"cell": {"a": 4.329, "c": 6.453}, "sites": [["Ta", "1a", 0, 0, 0], ["Ta", "1b", 0, 0, 0.5], ["Ta", "1c", 0.5, 0.5, 0], ["Ru", "4i", 0, 0.5, 0.259], ["Ga", "1d", 0.5, 0.5, 0.5]], "relaxed_in": "r²SCAN", "starting_structure": "a calculated one from the Alexandria database"}, "ground_state": {"method": "r²SCAN", "program": "dft", "energy_above_hull_meV_per_atom": 63, "magnetic_order": "none"}, "notes_on_the_results": {"notes": ["The free electrons' plasma energy is 4.03 eV (4.0 across c and 4.1 along c). The mean ε₁ first rises through zero at 0.87 eV, but with an ε₂ of 23 that is too damped to count as a plasmon. The lowest zero that is sharp, or has little loss, is the plasmon at 16.46 eV.", "Up to 8 eV, the mean ε₂ of the transitions between bands has a local peak of 28 at 3.0 eV. It is already over 1 at 0.3 eV, the lowest energy that is looked at, so no onset is given. A clear window, in which it stays under 1 just above the plasmon, is looked for only where the plasmon lies under 5 eV.", "At 633 nm, depending on the polarisation, it reflects 53% across c and 49% along c, a contrast of 4 points.", "Between 0.5 and 5 eV, a small sphere of it in water absorbs with its most prominent peak at 0.90 eV, where its cross-section for each volume is 4.6 μm² per μm³ and ε is 0.84 + 12i for the polarisation that absorbs most. By 5 eV that cross-section has risen further, to 35. The sphere's plasmon needs ε₁ near −3.5 and a small ε₂.", "From 3.98 eV to 4.42 eV, ε₁ is negative for one polarisation and positive for another. But to count as hyperbolic it has to be larger in size than ε₂ in both, and no such range is 0.05 eV wide. Within that stretch it comes nearest at 4.26 eV, where ε is −2.0 + 21i across c and 2.3 + 24i along c."]}, "run_times": {"this_property": ["r²SCAN single point with independent-particle optics (8 atoms, 490 k-points, 245-point k-mesh for the optics, 134 bands, k·p interpolation between the k-points): 54 s on 4 vCPUs (AMD EPYC)."]}}